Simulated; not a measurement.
{"formula": "EuPdP", "space_group": "P6_3/mmc", "property": "Mössbauer parameters", "of": {"nucleus": "151Eu"}, "method": {"name": "r²SCAN", "program": "dft", "known_error": "In our tests its isomer shifts missed 26 measured ones by 1.3 mm/s on average, of a range of 14."}, "notes": ["The parameters are for atoms at rest. Velocities are for the γ ray of 21.54 keV. The coupling is eQVzz, for the ground level's tabulated quadrupole moment Q of +903 mb (Stone, IAEA, INDC(NDS)-0833, 2021).", "The isomer shift is against EuF₃, from the density at the nucleus by a straight line that is fitted to the measured shifts of 26 sites. It spreads the shifts of Eu(II) about half as widely again as they are measured. For Eu(III) it has held only in oxides and a fluoride. Beside Cl and Br, r²SCAN left that ion partly divalent, and its shift 4 mm/s too low. We haven't compared this nucleus's calculated couplings with measured ones.", "Spin–orbit coupling is left out, which can move the gradients at and beside Eu. In our tests it moved some heavy elements' by next to nothing, and Bi's in Bi₂Se₃ by over half.", "The gradients are those of the magnetic state, whose order, uneven filling of the orbitals or slight distortion can give a site a gradient or an asymmetry that the structure's symmetry forbids.", "In a metal, Eu that is really trivalent or of intermediate valence can come out too nearly divalent, with a shift that is several mm/s too low.", "The remaining notes are on the crystal's structure and ground state.", "r²SCAN puts Eu's filled 4f levels too high, which narrows the gap of a compound of divalent Eu or closes it, and its volume can be 5% too small. It also binds trivalent Eu too weakly, by about 0.6 eV for each Eu atom beyond its usual error, in our test against measurement.", "r²SCAN can choose the wrong magnetic order in a metal."], "caution": "The crystal's structure or ground state is in some doubt; see the notes after the results.", "values": {"sites": {"Eu": {"isomer_shift_mm_per_s": -7.8, "quadrupole_coupling_mm_per_s": -3.36, "Vzz_1e21_V_per_m2": -2.68, "asymmetry": 0, "Vzz_axis": "along c"}}}, "structure": {"cell": {"a": 4.145, "c": 8.327}, "sites": [["Eu", "2a", 0, 0, 0], ["Pd", "2c", "1/3", "2/3", 0.25], ["P", "2d", "1/3", "2/3", 0.75]], "relaxed_in": "r²SCAN", "starting_structure": "a calculated one from the Materials Project"}, "ground_state": {"method": "r²SCAN", "program": "dft", "energy_above_hull_meV_per_atom": 0, "magnetic_order": "ferromagnetic", "kind_of_order_is_decided_in_this_method": false}, "notes_on_the_results": {"notes": ["No hyperfine field is given, since in our tests at Eu and Gd its contact part was 3 to 8 times the whole measured field.", "The remaining notes are on the crystal's structure and ground state.", "Learned potentials relaxed some other structures of this formula and put them higher, and DFT didn't calculate them, so one may still be lower.", "The magnetic order is undecided, since the lowest states are too close to rank with confidence."]}, "run_times": {"this_property": ["r²SCAN single point with electric field gradients, 2 runs (6 atoms, spin-polarised): 22 s (1,800 k-points) and 44 s (4,000 k-points) on 16 vCPUs (AMD EPYC)."]}}